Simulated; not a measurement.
{"formula": "Mg3(PO4)2·8H2O", "space_group": "C2/c", "property": "band gap", "method": {"name": "HSE06, without phonons or spin–orbit coupling, but for the values that name the coupling", "program": "dft"}, "structure": {"cell": {"a": 4.634, "b": 27.242, "c": 9.873, "beta": 102.24}, "sites": [["Mg", "4e", 0, 0.0765, 0.25], ["Mg", "4e", 0, 0.1851, 0.25], ["Mg", "4e", 0, 0.3712, 0.25], ["H", "8f", 0.0089, 0.0894, 0.623], ["H", "8f", 0.0127, 0.1693, 0.6248], ["H", "8f", 0.1332, 0.4621, 0.8768], ["H", "8f", 0.1434, 0.2734, 0.8784], ["H", "8f", 0.1911, 0.0105, 0.649], ["H", "8f", 0.2318, 0.308, 0.4374], ["H", "8f", 0.2423, 0.2676, 0.2116], ["H", "8f", 0.2384, 0.4247, 0.4529], ["P", "8f", 0.0725, 0.3682, 0.9356], ["O", "8f", 0.1141, 0.3212, 0.5944], ["O", "8f", 0.1172, 0.4153, 0.5951], ["O", "8f", 0.1806, 0.2398, 0.1498], ["O", "8f", 0.1837, 0.0253, 0.1452], ["O", "8f", 0.1801, 0.1313, 0.1461], ["O", "8f", 0.2104, 0.0754, 0.6409], ["O", "8f", 0.2107, 0.1847, 0.6515], ["O", "8f", 0.2185, 0.3691, 0.0932]], "relaxed_in": "r²SCAN+rVV10", "starting_structure": "a calculated one from the Materials Project"}, "values": {"band_gap_eV": 6.98, "gap_type": "direct", "valence_top_at": "Γ", "conduction_bottom_at": "Γ", "least_direct_gap_eV": 6.98, "band_gap_with_spin_orbit_eV": 6.98}, "ground_state": {"method": "r²SCAN+rVV10", "program": "dft", "energy_above_hull_meV_per_atom": 0, "band_gap_eV": 5.68, "magnetic_order": "none"}, "notes_on_the_results": {"notes": ["Spin–orbit coupling doesn't change the gap in r²SCAN on this structure, and so is taken not to change HSE06's."], "on_the_method": {"known_error": "In our tests on 19 crystals other than halides to which it gave over 6 eV, HSE06 missed the measured gap, mostly an edge of absorption, by 0.65 eV on average, and was usually too narrow."}}, "run_times": {"this_property": ["HSE06 single point with band energies (74 atoms, 10 k-points, bands at 5 k-points): 38 s on 16 vCPUs (AMD EPYC).", "r²SCAN single point, 2 runs (74 atoms): 12 s (24 k-points) and 21 s (80 k-points) on 16 vCPUs (AMD EPYC).", "r²SCAN single point with band energies, 2 runs (74 atoms, 24 k-points): 12 s (bands at 6 k-points) and 30 s (bands at 63 k-points) on 16 vCPUs (AMD EPYC).", "r²SCAN+SOC single point with band energies (74 atoms, 24 k-points, with a search for the band edges over many further k-points): 41 s on 16 vCPUs (AMD EPYC).", "Together these used 41 vCPU-minutes.", "Of these, the runs added for a study of the band edges with spin–orbit coupling (methods run: r²SCAN, r²SCAN+SOC) used 31 vCPU-minutes.", "A calculation may also rest on runs that weren't added for it."]}}